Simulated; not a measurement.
{"material": "amorphous Al₀.₈Dy₀.₂O₁.₅ on GaN", "family": "amorphous insulators on GaN and silicon carbide", "design": {"channel": "GaN", "host": "Al", "guest": "Dy", "share": 0.2, "nitrogen": 0}, "what": "one cell of amorphous Al₀.₈Dy₀.₂O₁.₅", "formula": "Al37Dy9O69", "method": "Quenched from the melt with the learned potential PET-MAD, which also gave the vibrations, and relaxed with its cell in r²SCAN (our DFT code). The gap with vibrations is from one snapshot, so its difference from the gap at rest is noisy. A gap is at Γ. It passes over one filled level for every 20 anions, and up to as many empty ones that are spread over fewer than ten atoms. Our DFT code is version 0.2.0, and VASP is version 6.6.1, in our patched build r10. PET-MAD gives forces in two ways, as the gradient of its energy and by a quicker direct prediction, which needn't agree with it. This cell was quenched with the gradient, and the glasses in the method's own check against measurements with the direct forces. The optical permittivity is from r²SCAN in VASP.", "check_against_measurements": {"summary": "Barriers for holes were compared with 18 photoemission values from three groups, mostly of simple oxides on GaN. A change of insulator within one group's values was 0.63 eV off, against 1.03 eV for predicting no change, but among the metal oxides alone it was hardly better than predicting no change. Barriers for electrons failed the same check (1.6 eV off, no better than no change), and oxynitrides, the interface's own dipole and the other properties are unchecked.", "properties": {"barrier for holes": {"bar": "missed, with an error in a change of 0.63 eV, where 0.5 was allowed and predicting no change gives 1.03", "least_change_taken_as_resolved": "0.65 eV"}}, "failed": {"barrier for electrons": "an error in a change of 1.63 eV, against a bar of 0.50 and 1.60 for predicting no change"}}, "known_limit": "Against 12 measured cases on GaN and SiC, ten of this method's conduction edges were within about 0.8 eV, as often high as low. MgO's was about 3 eV too low, and that of an oxide of Al and Ti 1.5 eV too high. So a change in the barrier for electrons between insulators was no better than predicting none. Where our DFT code holds a lanthanide's 4f shell in the core, it uses pslibrary's PAW files with an added f projector. That projector was set by agreement with VASP, so a repeat in VASP isn't wholly independent.", "caveats": ["The learned potential treated Dy as Y. DFT has Dy with its 4f shell in the core, so the edges leave out any 4f levels.", "By our own rule, a cell is partly crystallised if its cations' strongest Bragg peak is over half a perfect crystal's. Glassy ones have 0.15 to 0.4 of it, and some lie between.", "The hybrid's gaps of these glasses can miss those of real films by about 2 eV either way. Silica's is 9.9 eV against a measured 8.9 (Afanas'ev and Stesmans, 2000), and MgO's barriers on GaN are 2.3 eV for holes and 0.1 for electrons, against a measured 1.2 and 2.8 (Supardan and colleagues, 2019)."], "quench_ps": 14.1, "partly_crystallised": false, "density_g_cm3": 4.213, "optical_permittivity_zz": 2.917, "gap_ev": {"r2scan": 4.303, "hse06": 5.372, "dielectric_dependent_pbe0": 7.027, "dielectric_dependent_pbe0_with_vibrations": 6.81}, "cations": {"Al": {"anions_around": 4.297, "median_bond_angstrom": 1.794}, "Dy": {"anions_around": 6.889, "median_bond_angstrom": 2.321}}, "largest_force_left_ev_angstrom": 0.054, "structure_from_learned_potential": {"lattice_angstrom": [[11.201, 0.0, 0.0], [0.0, 11.201, 0.0], [0.0, 0.0, 11.201]], "sites_fractional": [["O", 0.6193, 0.667, 0.5031], ["Al", 0.0422, 0.0505, 0.6415], ["O", 0.3501, 0.7398, 0.1191], ["O", 0.9739, 0.4869, 0.566], ["Al", 0.26, 0.2023, 0.9886], ["O", 0.8981, 0.7707, 0.8521], ["Dy", 0.2428, 0.7721, 0.2988], ["Dy", 0.9714, 0.6125, 0.7232], ["Al", 0.1297, 0.0665, 0.1365], ["O", 0.2536, 0.5755, 0.2599], ["O", 0.1236, 0.953, 0.553], ["Al", 0.4327, 0.1201, 0.6007], ["O", 0.3498, 0.1688, 0.8532], ["Al", 0.6607, 0.1631, 0.2139], ["O", 0.1887, 0.9263, 0.1711], ["Dy", 0.25, 0.2924, 0.7065], ["Al", 0.7897, 0.1202, 0.6699], ["Al", 0.6678, 0.4763, 0.8515], ["O", 0.915, 0.2907, 0.4742], ["Al", 0.2712, 0.5753, 0.7317], ["O", 0.3268, 0.7007, 0.465], ["O", 0.1346, 0.4728, 0.0918], ["O", 0.4967, 0.6211, 0.3253], ["O", 0.7185, 0.1095, 0.3497], ["O", 0.9936, 0.1404, 0.1547], ["Al", 0.7693, 0.8495, 0.8191], ["O", 0.4793, 0.8416, 0.3096], ["O", 0.2816, 0.1347, 0.5693], ["Al", 0.97, 0.7334, 0.9925], ["O", 0.2964, 0.957, 0.3847], ["O", 0.8274, 0.1546, 0.9586], ["Al", 0.0994, 0.522, 0.2424], ["O", 0.2803, 0.4623, 0.6196], ["O", 0.8975, 0.8407, 0.12], ["O", 0.6919, 0.5087, 0.25], ["O", 0.876, 0.6185, 0.0808], ["O", 0.4823, 0.0108, 0.7083], ["Al", 0.7787, 0.6677, 0.4816], ["Al", 0.3972, 0.0127, 0.8476], ["O", 0.5022, 0.553, 0.1025], ["O", 0.4878, 0.8211, 0.5806], ["Al", 0.9387, 0.8035, 0.27], ["Al", 0.2008, 0.2688, 0.292], ["O", 0.7105, 0.4636, 0.0049], ["Al", 0.4278, 0.2441, 0.1856], ["Al", 0.8554, 0.9048, 0.5087], ["Dy", 0.6003, 0.3614, 0.6265], ["O", 0.8979, 0.0467, 0.572], ["O", 0.5773, 0.2996, 0.1701], ["O", 0.9423, 0.359, 0.9983], ["O", 0.2349, 0.188, 0.1521], ["Al", 0.4899, 0.2417, 0.9043], ["O", 0.1277, 0.1446, 0.3607], ["O", 0.9205, 0.9272, 0.3664], ["Al", 0.2046, 0.0529, 0.4613], ["Al", 0.9708, 0.3362, 0.6301], ["O", 0.8223, 0.7074, 0.3317], ["O", 0.1498, 0.0738, 0.9758], ["O", 0.7202, 0.9038, 0.9535], ["O", 0.4875, 0.1039, 0.2303], ["Al", 0.6148, 0.5299, 0.391], ["Al", 0.8698, 0.5016, 0.9691], ["O", 0.0147, 0.5847, 0.921], ["Al", 0.8852, 0.2352, 0.0836], ["Al", 0.2663, 0.8576, 0.0492], ["O", 0.9409, 0.4962, 0.2852], ["O", 0.0153, 0.0144, 0.7897], ["O", 0.1359, 0.399, 0.3451], ["O", 0.1236, 0.8202, 0.9669], ["Dy", 0.915, 0.1446, 0.3429], ["O", 0.444, 0.2637, 0.6562], ["Dy", 0.2806, 0.817, 0.6296], ["O", 0.5846, 0.3437, 0.8383], ["Al", 0.1321, 0.951, 0.8724], ["Al", 0.6011, 0.9127, 0.6569], ["O", 0.3962, 0.2889, 0.0314], ["Dy", 0.3147, 0.5445, 0.0659], ["O", 0.7372, 0.9913, 0.7448], ["O", 0.8547, 0.2544, 0.715], ["O", 0.1569, 0.6793, 0.6947], ["Al", 0.5084, 0.7037, 0.1839], ["O", 0.646, 0.7619, 0.1487], ["Al", 0.4391, 0.9927, 0.3308], ["Al", 0.5452, 0.6788, 0.6745], ["O", 0.2597, 0.9457, 0.7805], ["Al", 0.6465, 0.0724, 0.473], ["O", 0.074, 0.2061, 0.6548], ["Al", 0.7005, 0.0602, 0.9665], ["O", 0.0616, 0.705, 0.2646], ["O", 0.5597, 0.1054, 0.9217], ["O", 0.5223, 0.4311, 0.4655], ["O", 0.3713, 0.946, 0.9836], ["Al", 0.8251, 0.5873, 0.2251], ["O", 0.3946, 0.6723, 0.7242], ["O", 0.8164, 0.5139, 0.8182], ["Al", 0.6164, 0.4476, 0.1274], ["O", 0.7663, 0.5089, 0.465], ["O", 0.3515, 0.316, 0.3023], ["O", 0.6958, 0.9313, 0.5224], ["O", 0.6001, 0.5399, 0.723], ["Dy", 0.3305, 0.4862, 0.4214], ["O", 0.7013, 0.0342, 0.1266], ["O", 0.8667, 0.7591, 0.5723], ["Al", 0.1063, 0.4492, 0.9277], ["O", 0.4935, 0.0617, 0.4658], ["O", 0.1658, 0.2978, 0.912], ["Al", 0.7378, 0.8756, 0.1064], ["O", 0.0433, 0.4046, 0.7673], ["O", 0.252, 0.5139, 0.8769], ["O", 0.7989, 0.2527, 0.2069], ["Al", 0.9104, 0.4407, 0.4301], ["O", 0.6462, 0.7841, 0.7417], ["Dy", 0.9912, 0.2141, 0.8559], ["Al", 0.4836, 0.7436, 0.4371], ["O", 0.6663, 0.1717, 0.5899]]}, "structure_after_r2scan": {"lattice_angstrom": [[11.336, 0.073, 0.142], [0.073, 10.905, 0.04], [0.142, 0.04, 11.369]], "sites_fractional": [["O", 0.6306, 0.6719, 0.4666], ["Al", 0.039, 0.0434, 0.6436], ["O", 0.3511, 0.7383, 0.1223], ["O", 0.9692, 0.4882, 0.5583], ["Al", 0.2579, 0.2071, 0.9883], ["O", 0.8965, 0.7714, 0.8501], ["Dy", 0.2503, 0.772, 0.2991], ["Dy", 0.9717, 0.6077, 0.7184], ["Al", 0.1301, 0.0663, 0.1343], ["O", 0.258, 0.5726, 0.2633], ["O", 0.1245, 0.9494, 0.5521], ["Al", 0.4282, 0.1196, 0.5975], ["O", 0.3533, 0.1693, 0.8584], ["Al", 0.6649, 0.1681, 0.2162], ["O", 0.1911, 0.9239, 0.1697], ["Dy", 0.2442, 0.2938, 0.7063], ["Al", 0.7881, 0.1201, 0.6679], ["Al", 0.668, 0.4767, 0.8473], ["O", 0.9198, 0.2826, 0.4727], ["Al", 0.2652, 0.5795, 0.7463], ["O", 0.3308, 0.6995, 0.4685], ["O", 0.1357, 0.4747, 0.1017], ["O", 0.4882, 0.6111, 0.3213], ["O", 0.7177, 0.1167, 0.352], ["O", 0.9942, 0.1389, 0.1561], ["Al", 0.7657, 0.8509, 0.8243], ["O", 0.4784, 0.8385, 0.3117], ["O", 0.2808, 0.1368, 0.5646], ["Al", 0.9683, 0.7343, 0.9881], ["O", 0.2981, 0.9591, 0.3857], ["O", 0.834, 0.1586, 0.9619], ["Al", 0.1022, 0.5272, 0.2501], ["O", 0.2855, 0.4695, 0.6312], ["O", 0.9019, 0.8405, 0.1205], ["O", 0.6939, 0.5088, 0.2433], ["O", 0.8722, 0.6171, 0.0758], ["O", 0.477, 0.0085, 0.7066], ["Al", 0.7834, 0.66, 0.4709], ["Al", 0.3809, 0.007, 0.8371], ["O", 0.5079, 0.5568, 0.0977], ["O", 0.4956, 0.8052, 0.5885], ["Al", 0.9447, 0.8029, 0.2677], ["Al", 0.1995, 0.2711, 0.2903], ["O", 0.7117, 0.4582, 0.9976], ["Al", 0.4309, 0.2451, 0.1831], ["Al", 0.8533, 0.9008, 0.5079], ["Dy", 0.5921, 0.3644, 0.6259], ["O", 0.898, 0.0394, 0.5761], ["O", 0.5778, 0.3015, 0.1681], ["O", 0.9489, 0.363, 0.9973], ["O", 0.2296, 0.1918, 0.1486], ["Al", 0.4895, 0.2435, 0.908], ["O", 0.1266, 0.1437, 0.3579], ["O", 0.9201, 0.9269, 0.3664], ["Al", 0.2022, 0.0555, 0.4612], ["Al", 0.9711, 0.3331, 0.6227], ["O", 0.8324, 0.7033, 0.3248], ["O", 0.1516, 0.0734, 0.9759], ["O", 0.7286, 0.9077, 0.9599], ["O", 0.4887, 0.1031, 0.2316], ["Al", 0.6169, 0.5276, 0.3833], ["Al", 0.8671, 0.5028, 0.9623], ["O", 0.012, 0.5827, 0.9174], ["Al", 0.8906, 0.2369, 0.0844], ["Al", 0.2643, 0.8517, 0.047], ["O", 0.9438, 0.4901, 0.2807], ["O", 0.0119, 0.0141, 0.7927], ["O", 0.1359, 0.4017, 0.3533], ["O", 0.1213, 0.8179, 0.9682], ["Dy", 0.9146, 0.1412, 0.3394], ["O", 0.4386, 0.264, 0.6551], ["Dy", 0.2759, 0.816, 0.6261], ["O", 0.5753, 0.3504, 0.8344], ["Al", 0.1273, 0.951, 0.8735], ["Al", 0.6035, 0.9122, 0.6604], ["O", 0.3929, 0.2965, 0.0332], ["Dy", 0.3211, 0.5358, 0.0747], ["O", 0.7332, 0.9906, 0.7436], ["O", 0.8546, 0.2539, 0.7123], ["O", 0.1535, 0.6829, 0.6974], ["Al", 0.5094, 0.7038, 0.1857], ["O", 0.6464, 0.7631, 0.1518], ["Al", 0.4406, 0.9935, 0.334], ["Al", 0.5288, 0.6882, 0.7042], ["O", 0.2483, 0.9526, 0.7726], ["Al", 0.6461, 0.0754, 0.4739], ["O", 0.0742, 0.2009, 0.6505], ["Al", 0.7073, 0.067, 0.9764], ["O", 0.0689, 0.7036, 0.2677], ["O", 0.5716, 0.1167, 0.9362], ["O", 0.5232, 0.4291, 0.4633], ["O", 0.3677, 0.9318, 0.9684], ["Al", 0.8291, 0.5818, 0.2205], ["O", 0.3815, 0.6846, 0.7485], ["O", 0.8149, 0.5151, 0.8144], ["Al", 0.621, 0.4505, 0.1228], ["O", 0.7663, 0.4974, 0.4566], ["O", 0.3491, 0.3166, 0.2966], ["O", 0.6958, 0.9318, 0.5254], ["O", 0.598, 0.5471, 0.7222], ["Dy", 0.3349, 0.4864, 0.4238], ["O", 0.7086, 0.0363, 0.1331], ["O", 0.8644, 0.7507, 0.5659], ["Al", 0.1068, 0.4531, 0.947], ["O", 0.4952, 0.0597, 0.4672], ["O", 0.1641, 0.3013, 0.9085], ["Al", 0.7425, 0.8744, 0.1102], ["O", 0.0426, 0.403, 0.753], ["O", 0.2477, 0.5209, 0.8911], ["O", 0.8008, 0.2579, 0.2048], ["Al", 0.9127, 0.4352, 0.4253], ["O", 0.6372, 0.788, 0.7592], ["Dy", 0.9887, 0.2203, 0.8499], ["Al", 0.488, 0.7372, 0.4377], ["O", 0.6668, 0.1745, 0.5898]]}, "run_times": ["r²SCAN and HSE06 on the channel's crystal in our DFT code (4 atoms): 11 s on 16 vCPUs (Intel Xeon).", "melt and quench of the insulator on the channel with PET-MAD, 10 runs (302 atoms): 867 to 1,705 s each on 16 vCPUs (AMD EPYC, Intel Xeon).", "r²SCAN relaxation of the stack in our DFT code, 10 runs (392 atoms): 361 to 684 s each on 16 vCPUs (AMD EPYC, Intel Xeon).", "melt, quench and vibrations of the glass with PET-MAD, on its energy's gradient, 6 runs (115 atoms): 3,983 to 4,101 s each on 4 vCPUs (AMD EPYC).", "r²SCAN relaxation of the glass in our DFT code, 6 runs (115 atoms): 103 to 271 s each on 16 vCPUs (AMD EPYC, Intel Xeon).", "levels of the glass in our DFT code, once with HSE06 and twice with dielectric-dependent PBE0, 6 runs (115 atoms): 166 to 311 s each on 16 vCPUs (AMD EPYC, Intel Xeon)."]}